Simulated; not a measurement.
{"formula": "InAs", "space_group": "F-43m", "property": "relaxed structure and ground state", "method": {"name": "r²SCAN", "program": "dft", "in_general": "The crystal is relaxed with density functional theory in a plane-wave PAW code, using r²SCAN, a meta-GGA functional, with spin. DFT starts from a learned potential's guess (PET-MAD or PET-OMat) where that lies near the starting structure, and from the starting structure too where the guess goes far. A few collinear magnetic orders are tried wherever a moment survives, and the relaxation keeps the starting symmetry unless such an order lowers it. All this is at 0 K, for perfectly ordered crystals, without zero-point energy, spin–orbit coupling, a Hubbard U or long-range dispersion forces."}, "values": {"volume_Å3_per_atom": 28.5, "density_g_per_cm3": 5.53, "formation_energy_eV_per_atom": -0.39, "cohesive_energy_eV_per_atom": 3.02, "band_gap_eV": 0.08, "least_direct_gap_eV": 0.08, "magnetic_order": "none"}, "structure": {"cell": {"a": 6.109}, "sites": [["In", "4a", 0, 0, 0], ["As", "4c", 0.25, 0.25, 0.25]], "relaxed_in": "r²SCAN", "starting_structure": "a measured one from the Crystallography Open Database", "before_relaxation": {"space_group": "F-43m", "cell": {"a": 6.048}, "sites": [["In", "4a", 0, 0, 0], ["As", "4c", 0.25, 0.25, 0.25]]}}, "measured": ["Measured at an unlisted temperature: a = 6.048 Å (Iandelli, Gazzetta Chimica Italiana 71, 58, 1941; COD 1537448). Cells that old were often given in kX units, and so may be 0.2% too short. The relaxed volume is 3.1% larger."], "notes_on_the_results": {"notes": ["Relaxed InAs: space group F-43m, 2 atoms in the primitive cell, 28.50 Å³ per atom, 5.53 g/cm³", "Neighbours: In has 4 As at 2.65 Å [InAs₄ tetrahedron]. As has 4 In at 2.65 Å.", "Formation energy: −0.390 eV per atom, from tetragonal In (space group I4/mmm) and black As (space group Cmce, not its usual form).", "Magnetism: no moments survive from a start with parallel spins.", "Band gap (r²SCAN): 0.08 eV, direct, at Γ."]}, "run_times": {"this_calculation": ["The learned potential PET-MAD, first guess at the structure, which DFT may not use (2 atoms): 10 s on 4 vCPUs (AMD EPYC).", "r²SCAN single point, 3 runs (2 atoms): from 2 s (1,024 k-points, light settings) to 10 s (6×6×6 k-mesh, spin-polarised) on 4 vCPUs (Intel Xeon), summing to 16 s.", "r²SCAN relaxation, 2 runs (2 atoms): 20 s (12×12×12 k-mesh, 4 steps) and 32 s (16×16×16 k-mesh, 2 steps) on 4 vCPUs (Intel Xeon).", "r²SCAN single point with band energies, 3 runs (2 atoms, 9×9×9 k-mesh): from 3 s to 6 s (both of those: bands at 2 k-points) on 4 vCPUs (Intel Xeon), summing to 13 s.", "Together these used 6.1 vCPU-minutes."]}}